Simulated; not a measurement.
{"formula": "BaPtCuGa", "space_group": "R3m", "property": "orbital make-up of the electronic states", "method": {"name": "r²SCAN, with Löwdin's projections of the states", "program": "our DFT code", "known_error": "In our tests on 61 crystals, our DFT code and VASP agreed within 0.05 eV on a centre and 1 point on a share nine times in ten, but another choice of orbitals often changes a share by 10 to 60% of itself, and typically moves a centre by 0.1 eV, or by 0.3 for an early metal's d and 0.7 for a metal's p."}, "notes": ["Our DFT code projects the states on free atoms' orbitals, made orthogonal by Löwdin's method, and our own script averages over energy, so counts and shares are approximate.", "A shell's centre is the mean energy of the middle 80% of its filled states, over all its element's atoms, and its marks are the means around their 10% and 90% points. Its count includes its share of the bonds, so a formally empty shell has one too.", "Energies are from the Fermi level, and states are counted down to −12 eV, or −17 for Ba 5p, Ga 4s and Ga 4p. A shell may have gaps between its marks, so its centre is a mean and needn't be a level. Weight in a distant band can pull a mark far out, and the centre too.", "Densities of states are of both spins, and are converged to about 5%, except beside narrow peaks and in dips. Those at the Fermi level are averaged over about 0.1 eV, so beside a steep edge they take in its tail.", "The rest of the states lies in shells that aren't named, such as most elements' outer s, or in no orbital, as between the atoms. Most metals' empty p shells aren't projected on, so their neighbours' counts and shares take in part of that weight.", "The empty d shell of Ba is projected on for the shares, and not for the counts.", "The d shell of Ba is wide enough to take in part of the neighbours' states, so its weight at the Fermi level can be too high.", "These states are calculated without spin–orbit coupling, which would split Ba 5p and Pt 5d."], "values": {"filled_shells": {"Ba 5p": {"electrons_per_atom": 6.0, "centre_eV": -14.05, "lower_mark_eV": -14.3, "upper_mark_eV": -13.7}, "Pt 5d": {"electrons_per_atom": 9.2, "centre_eV": -3.42, "lower_mark_eV": -5.0, "upper_mark_eV": -1.9}, "Cu 3d": {"electrons_per_atom": 9.8, "centre_eV": -3.06, "lower_mark_eV": -4.2, "upper_mark_eV": -2.1}, "Ga 4s": {"electrons_per_atom": 1.4, "centre_eV": -6.93, "lower_mark_eV": -8.7, "upper_mark_eV": -2.0}, "Ga 4p": {"electrons_per_atom": 2.7, "centre_eV": -3.06, "lower_mark_eV": -6.1, "upper_mark_eV": -0.4}}, "states_at_the_fermi_level_per_eV_per_atom": 0.55, "mean_states_per_eV_per_atom_in_ranges_from_the_fermi_level": {"−1.5 to 0 eV": 0.41, "−0.3 to 0 eV": 0.44, "0 to 0.3 eV": 0.6, "0 to 1.5 eV": 0.57}, "shares_at_the_fermi_level_percent": {"Ga 4p": 36, "Ba 5d": 25, "Pt 5d": 13, "Cu 3d": 5, "Ga 4s": 2, "the rest": 19}, "states_at_the_fermi_level_per_eV_per_atom_of_its_element": {"Ba 5d": 0.55, "Pt 5d": 0.29, "Cu 3d": 0.12, "Ga 4s": 0.046, "Ga 4p": 0.78}}, "structure": {"cell": {"a": 4.377, "c": 16.879}, "sites": [["Ba", "3a", 0, 0, 0], ["Pt", "3a", 0, 0, 0.1921], ["Cu", "3a", 0, 0, 0.8145], ["Ga", "3a", 0, 0, 0.5096]], "relaxed_in": "r²SCAN", "starting_structure": "a calculated one from the Alexandria database"}, "ground_state": {"method": "r²SCAN", "program": "our DFT code", "energy_above_hull_meV_per_atom": 82, "magnetic_order": "none"}, "notes_on_the_results": {"notes": ["Within 1.5 eV of the Fermi level the density of states, per eV and atom and averaged over about 0.1 eV, is highest (0.85) at +1.05 eV. Within 1.5 eV of the Fermi level it is lowest (0.37) at −0.30 eV."]}, "run_times": {"this_property": ["Our DFT code, r²SCAN single point with density of states, 2 runs (4 atoms, 10×10×10 k-mesh, 18×18×18 k-mesh for the density of states): 21 to 26 s each on 16 vCPUs (AMD EPYC).", "Of these, the runs added for the analysis of the shells (methods run: r²SCAN) used 5.6 vCPU-minutes.", "Of these, the runs added for the analysis of the Fermi level (methods run: r²SCAN) used 6.9 vCPU-minutes.", "A calculation may also rest on runs that weren't added for it."]}}